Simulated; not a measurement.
{"formula": "Hf2AlN", "space_group": "P6_3/mmc", "property": "electron–phonon coupling and superconductivity", "method": {"name": "Harmonic phonons and their coupling to the electrons by linear response in PBEsol, with spin–orbit coupling, and then the isotropic Eliashberg equations, with an assumed μ* of 0.13, the conventional value (arXiv:cond-mat/9604124), which we take at the phonons' root mean square energy", "program": "dft", "known_error": "In our tests on 11 heavy superconductors it gave 0.4 to 3.4 times the measured transition temperatures, and typically 0.8 times."}, "notes": ["The mesh of phonons stands for a supercell 13 Å wide. The electrons' smearing of 0.4 eV, with which the phonons were calculated, can hide a weak charge-density wave. For the sums over the Fermi surface, the phonons and their coupling were interpolated onto a much denser mesh.", "With an eighth of the points on the mesh for the Fermi surface, λ comes out within 1%. The full mesh's density of states is within 3% of the converged one. The phonons' own mesh wasn't refined. At q = (0, 0, 0.5) and q = (0.5, 0, 0.5) in the reciprocal axes of the cell that is given, where a distortion would double the primitive cell, the phonons are merely interpolated, so an instability there could be missed.", "A transition temperature of zero means that none was found down to 0.1 K.", "It's in PBEsol since we don't run r²SCAN's linear response with spin–orbit coupling."], "caution": "Some of these results are doubtful; see the notes after them.", "structure": {"cell": {"a": 3.184, "c": 14.238}, "sites": [["Hf", "4f", "1/3", "2/3", 0.5897], ["Al", "2c", "1/3", "2/3", 0.25], ["N", "2a", 0, 0, 0]], "relaxed_in": "r²SCAN", "starting_structure": "a calculated one from the Alexandria database"}, "values": {"electron_phonon_coupling_lambda": 0.3, "lambda_by_the_element_that_moves": {"Hf": 0.17, "Al": 0.09, "N": 0.05}, "three_lowest_branches_share_of_lambda_percent": 17, "most_strongly_coupled_share_of_the_zone_that_gives_half_of_lambda_percent": 42, "superconducting_temperature_K": 0.0, "superconducting_temperature_at_other_mu_star_K": {"0.10": 0.13, "0.16": 0}, "superconducting_temperature_anisotropic_K": 0.0, "sommerfeld_coefficient_with_phonon_enhancement_mJ_per_K2_per_mol_of_formula_units": 4.2, "states_of_both_spins_at_fermi_level_per_eV_per_atom": 0.34, "plasma_energy_eV": 4.1, "root_mean_square_fermi_speed_1e6_m_per_s": 0.54, "coupling_weighted_logarithmic_mean_phonon_energy_meV": 23, "coupling_weighted_root_mean_square_phonon_energy_meV": 32, "lambda_times_mean_square_phonon_energy_meV2": 320, "phonon_energy_below_which_half_of_lambda_lies_meV": 21, "highest_phonon_energy_meV": 70}, "ground_state": {"method": "r²SCAN", "program": "dft", "energy_above_hull_meV_per_atom": 34, "magnetic_order": "none"}, "notes_on_the_results": {"notes": ["The values aren't for the structure given, but for the one to which it relaxes again in PBEsol without spin–orbit coupling, where its volume is 1.4% smaller."]}, "run_times": {"this_property": ["PBEsol single point, 2 runs (8 atoms): 4 s (98 k-points) and 7 s (1,024 k-points) on 4 vCPUs.", "PBEsol relaxation (8 atoms, 432 k-points, 5 steps): 12 s on 4 vCPUs (Intel Xeon 6975P-C).", "PBEsol+SOC DFPT electron–phonon coupling with its ground state, Boltzmann resistivity and Eliashberg equations (8 atoms, 432 k-points, 16-point q-mesh, 8,192-point fine k- and q-mesh): 37 min on 60 vCPUs (Intel Xeon).", "Together these used 37 vCPU-hours."]}}